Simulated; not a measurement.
{"formula": "Cd4ZnTe5", "space_group": "R3m", "property": "point defect", "of": {"defect": "Zn on Cd's site", "site": ["Cd", "3a", 0, 0, 0]}, "method": {"name": "HSE06 supercell at one k-point, with the atoms held where r²SCAN+rVV10 left them after a search in PBEsol, and corrected for its size", "program": "VASP 6.6.1, with our DFT code for the band gap and the permittivities, and pydefect 0.10.1 for the correction", "known_error": "This sort of defect wasn't checked systematically, but donors' levels deeper than 0.1 eV were 0.3 eV from measured ones on average, and anion vacancies' 0.5 eV."}, "notes": ["Charges from +2 to −2 were calculated, in a supercell of 70 atoms whose images lie 12.0 Å apart. There, at one mean-value k-point, away from Γ, VASP relaxed 17 defect structures with PBEsol, and then, with r²SCAN+rVV10, the best at each charge that the defect held. A relaxation stops, often at its first step in the second functional, once it is predicted to gain under 4 meV more in the first or 8 meV in the second, and that gain is counted. One that runs out of steps may have up to 50 meV left. The size correction (after Kumagai and Oba) uses a static permittivity of 10.5 to 10.7 by axis. Of three sites it is on the one that is lowest at a charge of 0, by 0.00 and 0.00 eV in PBEsol. Its other charges were started only there, and on another site its levels may differ. Of the four sites that Cd has, only three were calculated.", "An electron that might trap itself beside it wasn't sought. Only the nearest neighbours are listed, so longer bonds may be left out.", "The remaining notes are on the crystal's structure and ground state.", "Without spin–orbit coupling, a narrow gap in r²SCAN+rVV10 of a compound of Sb, Te, Hg or Tl can be too wide as well as too narrow.", "With spin–orbit coupling a gap in r²SCAN+rVV10 is usually too narrow, so it needn't be nearer the real one than the gap without."], "values": {"host_band_gap_eV": 1.57, "stable_charges": [0], "transition_levels": []}, "structure": {"cell": {"a": 4.543, "c": 55.94}, "sites": [["Cd", "3a", 0, 0, 0], ["Cd", "3a", 0, 0, 0.1969], ["Cd", "3a", 0, 0, 0.4015], ["Cd", "3a", 0, 0, 0.5985], ["Zn", "3a", 0, 0, 0.7997], ["Te", "3a", 0, 0, 0.1465], ["Te", "3a", 0, 0, 0.3512], ["Te", "3a", 0, 0, 0.5482], ["Te", "3a", 0, 0, 0.7526], ["Te", "3a", 0, 0, 0.9497]], "relaxed_in": "r²SCAN+rVV10", "starting_structure": "a calculated one from the Alexandria database"}, "ground_state": {"method": "r²SCAN+rVV10", "program": "our DFT code", "energy_above_hull_meV_per_atom": 14, "magnetic_order": "none"}, "notes_on_the_results": {"notes": ["VASP then ran HSE06 on one of the defect's structures and on the perfect cell, with the atoms held. Those are the states that were stable in r²SCAN or might become so, and the hybrid hasn't tested any other charge. The valence-band top is the perfect cell's highest level, moved by r²SCAN's step from its k-point to the true top, and the gap of 1.6 eV is HSE06's by our DFT code. These values leave out spin–orbit coupling, which narrows the ground state's gap by 0.26 eV.", "The defect is neutral at every Fermi level, with no level found in the gap. No positive state was found to be stable in the gap. No negative state was found to be stable in the gap.", "Counting from the valence-band top, the study from r²SCAN+rVV10's energies, in the same gap, has no level in the gap.", "At a charge of 0, it has 4 Te at 2.66 Å, where Cd had 4 Te at 2.81 Å."]}, "run_times": {"this_property": ["Our DFT code, r²SCAN single point, 2 runs (10 atoms): 5 s (25 k-points) and 25 s (128 k-points) on 4 vCPUs.", "Our DFT code, r²SCAN single point with band energies (10 atoms, 25 k-points, bands at 35 k-points): 5 s on 16 vCPUs (AMD EPYC).", "Our DFT code, r²SCAN single point with band energies, 2 runs (10 atoms): 9 s (64 k-points, bands at 4 k-points) and 12 s (25 k-points, bands at 7 k-points) on 4 vCPUs (Intel Xeon 6975P-C).", "Our DFT code, HSE06 single point with band energies (10 atoms, 49 k-points, bands at 1 k-point): 85 s on 16 vCPUs (AMD EPYC).", "Our DFT code, r²SCAN DFPT Γ-point phonons, permittivity and Born charges with their ground state (10 atoms, 100 k-points, 200-point k-mesh for the density and further k-points of its own for the field's response): 9 s on one H100 GPU.", "pydefect, finite-size charge corrections, 13 runs: 2 to 3 s each on 4 vCPUs (AMD EPYC), summing to 33 s.", "Its runs, timed or not, include those on the perfect crystal, and the semilocal search for the defect's structures."]}}